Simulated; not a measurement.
{"formula": "C7H4FO5PZn2", "space_group": "P2_1/c", "property": "orbital make-up of the electronic states", "method": {"name": "r²SCAN+rVV10, with Löwdin's projections of the states", "program": "our DFT code", "known_error": "In our tests on 61 crystals, our DFT code and VASP agreed within 0.05 eV on a centre and 1 point on a share nine times in ten, but another choice of orbitals often changes a share by 10 to 60% of itself, and typically moves a centre by 0.1 eV, or by 0.3 for an early metal's d and 0.7 for a metal's p."}, "notes": ["Our DFT code projects the states on free atoms' orbitals, made orthogonal by Löwdin's method, and our own script averages over energy, so counts and shares are approximate.", "A shell's centre is the mean energy of the middle 80% of its filled states, over all its element's atoms, and its marks are the means around their 10% and 90% points. Its count includes its share of the bonds, so a formally empty shell has one too.", "What a shell has below the lowest energy that is counted, as in the 2s bands of N, O and F, is left out, so its count can be short.", "In our tests against measurement (in arXiv:1505.05245 and arXiv:2007.11150), r²SCAN put the d states of Zn and Cd 1.6 to 3.2 eV too high.", "Energies are from the valence-band top, and states are counted down to −12 eV, or −17 for Zn 3d. A shell may have gaps between its marks, so its centre is a mean and needn't be a level. Weight in a distant band can pull a mark far out, and the centre too.", "The shares of the highest filled and the lowest empty state are means over any states that are degenerate with them. Those within 0.3 eV can differ, since a flatter band nearby can outweigh that state.", "The rest of the states lies in shells that aren't named, such as most elements' outer s, or in no orbital, as between the atoms. Most metals' empty p shells aren't projected on, so their neighbours' counts and shares take in part of that weight.", "The remaining notes are on the crystal's structure and ground state.", "The gap in r²SCAN+rVV10 is typically 20 to 30% too narrow, by our tests."], "values": {"filled_shells": {"Zn 3d": {"electrons_per_atom": 9.9, "centre_eV": -4.08, "lower_mark_eV": -5.7, "upper_mark_eV": -2.1}, "H 1s": {"electrons_per_atom": 0.7, "centre_eV": -4.92, "lower_mark_eV": -9.0, "upper_mark_eV": -2.1}, "C 2p": {"electrons_per_atom": 2.7, "centre_eV": -4.0, "lower_mark_eV": -8.9, "upper_mark_eV": -0.3}, "P 3p": {"electrons_per_atom": 1.3, "centre_eV": -5.53, "lower_mark_eV": -8.5, "upper_mark_eV": -2.5}, "O 2p": {"electrons_per_atom": 5.0, "centre_eV": -3.23, "lower_mark_eV": -7.2, "upper_mark_eV": -0.7}, "F 2p": {"electrons_per_atom": 5.8, "centre_eV": -3.71, "lower_mark_eV": -5.7, "upper_mark_eV": -1.5}}, "shares_within_0.3_eV_of_the_valence_band_top_percent": {"C 2p": 86, "O 2p": 12, "Zn 3d": 1, "the rest": 1}, "shares_within_0.3_eV_of_the_conduction_band_bottom_percent": {"C 2p": 75, "O 2p": 16, "P 3p": 2, "the rest": 6}, "shares_of_the_highest_filled_state_percent": {"C 2p": 95, "O 2p": 4, "Zn 3d": 1}, "shares_of_the_lowest_empty_state_percent": {"C 2p": 74, "O 2p": 15, "P 3p": 2, "the rest": 7}}, "structure": {"cell": {"a": 5.722, "b": 19.271, "c": 8.257, "beta": 100.92}, "sites": [["Zn", "4e", 0.1539, 0.0051, 0.3616], ["Zn", "4e", 0.2447, 0.0281, 0.9607], ["H", "4e", 0.0731, 0.1405, 0.4247], ["H", "4e", 0.1971, 0.2374, 0.9157], ["H", "4e", 0.3736, 0.1949, 0.1639], ["H", "4e", 0.499, 0.6815, 0.8402], ["C", "4e", 0.0168, 0.2473, 0.3622], ["C", "4e", 0.0674, 0.6287, 0.7121], ["C", "4e", 0.0538, 0.6786, 0.1342], ["C", "4e", 0.1437, 0.7024, 0.7114], ["C", "4e", 0.2853, 0.6594, 0.2062], ["C", "4e", 0.3761, 0.7213, 0.7838], ["C", "4e", 0.4457, 0.7098, 0.2815], ["P", "4e", 0.3838, 0.5715, 0.1947], ["O", "4e", 0.1496, 0.1145, 0.8444], ["O", "4e", 0.173, 0.5293, 0.0997], ["O", "4e", 0.2242, 0.5844, 0.7699], ["O", "4e", 0.4069, 0.0721, 0.3929], ["O", "4e", 0.4539, 0.5406, 0.371], ["F", "4e", 0.0275, 0.0411, 0.1222]], "relaxed_in": "r²SCAN+rVV10", "starting_structure": "a measured one from the Crystallography Open Database"}, "ground_state": {"method": "r²SCAN+rVV10", "program": "our DFT code", "energy_above_hull_meV_per_atom": 172, "magnetic_order": "none"}, "run_times": {"this_property": ["Our DFT code, r²SCAN+rVV10 single point with density of states (80 atoms, 45 k-points, 210-point k-mesh for the density of states): 4.0 min on 16 vCPUs (AMD EPYC)."]}}